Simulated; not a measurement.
{"formula": "Ca2ZnBi2", "space_group": "P2_1/c", "property": "electric field gradients and quadrupole couplings", "method": {"name": "r²SCAN+rVV10", "program": "dft", "known_error": "In our tests on 74 crystals, 83 quadrupole couplings of various elements lay typically 10% from the measured ones, and within 25% four times in five, though small ones can be far off."}, "notes": ["The gradients are for atoms at rest. Vzz is the tensor's principal value of largest size. A coupling is the size of eQVzz/h, for the isotope's tabulated quadrupole moment Q (Stone, IAEA, INDC(NDS)-0833, 2021, and for Bi arXiv:2503.19488). A site's number counts its element's sites in the structure's order. The gradients are calculated with harder PAW data than usual, which can change the gradients at elements other than Bi by about a tenth.", "Spin–orbit coupling is left out, which can move the gradients at and beside Bi. In our tests it moved some heavy elements' by next to nothing, and Bi's in Bi₂Se₃ by over half.", "The remaining notes are on the crystal's structure and ground state.", "Without spin–orbit coupling, the gap in r²SCAN+rVV10 of a compound of Pb, Bi or Po can be far wider than the real one, as it is in PbTe and Bi₂Te₃.", "With spin–orbit coupling a gap in r²SCAN+rVV10 is usually too narrow, so it needn't be nearer the real one than the gap without."], "caution": "Some of these results are doubtful; see the notes after them.", "structure": {"cell": {"a": 9.283, "b": 8.057, "c": 7.826, "beta": 89.88}, "sites": [["Ca", "4e", 0.0977, 0.2423, 0.0024], ["Ca", "4e", 0.3587, 0.7179, 0.507], ["Zn", "4e", 0.3806, 0.0822, 0.6746], ["Bi", "4e", 0.1295, 0.5711, 0.2447], ["Bi", "4e", 0.3655, 0.0913, 0.2776]], "relaxed_in": "r²SCAN+rVV10", "starting_structure": "a calculated one from the Alexandria database"}, "values": {"sites": {"Ca1": {"Vzz_1e21_V_per_m2": -1.61, "asymmetry": 0.27, "isotope": "43Ca", "quadrupole_coupling_size_MHz": 1.59, "highest_NQR_line_MHz": 0.338}, "Ca2": {"Vzz_1e21_V_per_m2": -1.42, "asymmetry": 0.84, "isotope": "43Ca", "quadrupole_coupling_size_MHz": 1.4, "highest_NQR_line_MHz": 0.277}, "Zn": {"Vzz_1e21_V_per_m2": 5.41, "asymmetry": 0.43, "isotope": "67Zn", "quadrupole_coupling_size_MHz": 16.0, "highest_NQR_line_MHz": 4.63}, "Bi1": {"Vzz_1e21_V_per_m2": 38.8, "asymmetry": 0.18, "Vzz_axis": "towards a neighbouring Zn", "isotope": "209Bi", "quadrupole_coupling_size_MHz": 396, "highest_NQR_line_MHz": 65.9}, "Bi2": {"Vzz_1e21_V_per_m2": 24.6, "asymmetry": 0.52, "Vzz_axis": "at 27° to its shortest bond (to Zn)", "isotope": "209Bi", "quadrupole_coupling_size_MHz": 251, "highest_NQR_line_MHz": 40.9}}}, "ground_state": {"method": "r²SCAN+rVV10", "program": "dft", "energy_above_hull_meV_per_atom": 17, "magnetic_order": "none"}, "notes_on_the_results": {"notes": ["By Löwdin's projections, Bi1's p orbital along the axis of Vzz holds 1.34 electrons, and the two across it 1.48 each on average; Bi2's p orbital along the axis of Vzz holds 1.38 electrons, and the two across it 1.45 each on average. These counts move charge from anions to cations, so they compare only between sites with like neighbours, and to about 0.03 electron. In our tests an imbalance of under 0.2 electron followed the gradient poorly.", "Where the asymmetry is near 1, Vzz's sign and axis say little.", "The remaining notes are on the crystal's structure and ground state.", "Another structure of this formula, one from OQMD in space group Cmc2_1, lies 9 meV per atom below the crystal.", "Spin–orbit coupling takes the ground state's density of states at the Fermi level from 0.00 to 0.13 per eV per atom."]}, "run_times": {"this_property": ["r²SCAN+rVV10 single point with electric field gradients (20 atoms, 72 k-points, 800 eV cutoff): 47 s on 16 vCPUs (AMD EPYC).", "r²SCAN+rVV10 single point (20 atoms, 72 k-points): 23 s on 16 vCPUs (AMD EPYC).", "Together these used 19 vCPU-minutes."]}}